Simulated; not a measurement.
{"series": "Selective deposition: TiBr₄ [titanium tetrabromide] on each surface", "what_changes": "the surface", "about": "These values are gathered from the members' own records, and the series may have further members that aren't given here. A pair of members is compared in the methods that have both. The methods disagree on it if two put it in opposite orders, each by more than any stated margin, and it's otherwise too close to tell if one is within that margin. Signs are counted likewise. A percentage is null where the mean size is within the margin. Agreement between methods doesn't show that they're right.", "quantities": [{"quantity": "the whole molecule's adsorption energy, in eV", "methods_and_checks": ["Plane-wave PAW DFT on slabs in the DFT code. Learned potentials proposed the structures, r²SCAN+rVV10 converged them, and any other method is a single point on those. Energies have no zero-point terms. The fastest of the searched reactions is taken for each member, by transition-state theory at 250 °C and 10 Pa, so its sort can change along the series. No rate can exceed the gas's collisions with a site. A star marks what is bound to the surface, and an amorphous face is one small patch, whose sites may not be typical. A product can fall back until its by-product leaves, or until a further step uses it up, which is assumed to take a second. An H atom that splits off an arriving molecule on a metal is assumed not to return. This method's transition states missed our check against measurements: r²SCAN+rVV10 put 18 of 19, mostly of small molecules on silicon and metals, lower against the gas than experiments do, and was off by 0.38 eV on average (76% of their mean size, or 3.7 decades in a rate at 250 °C), and rev-vdW-DF2 by 0.30 eV (59%). A second check judged r²SCAN+rVV10's mean errors by pass marks that we fixed beforehand. Its measurements are mostly of small molecules, and its desorptions mostly of weakly bound ones, near 200 K. The 55 free-energy barriers to desorption from metals were 22% off, mostly too high, which passes, but is no better than guessing one value for all (rev-vdW-DF2 was 30% off, mostly too low, and misses). Without Au and Ag r²SCAN+rVV10's error is 32%, which would miss. The 31 on bare oxides and graphite were 18% off, which passes (rev-vdW-DF2 was 29% off, and misses). The 20 prefactors of desorption were 1.5 decades off, mostly too high, which only just passes, but is no better than guessing one value for all. The 16 free-energy barriers to a first reaction on metals were 26% off, mostly too low, which misses (rev-vdW-DF2 was 26% off, mostly too low, and misses). The 14 free-energy barriers to a layer's decomposition on metals were 51% off, mostly too high, which misses, and is no better than guessing one value for all (rev-vdW-DF2 was 50% off, and misses). The worst was four times too high, in a perfect layer that left its fragments no free site, and 3 more layers gave no value. The 10 chances that a precursor reacts at a collision were 4.2 decades off, too high in 8, which misses, and is no better than guessing one value for all (rev-vdW-DF2 was 4.0 decades off, too high in 8, and misses). About half of those references are our estimates from the dose that saturates a face, whereas the calculation is for its best site. The 12 chances that H₂ or CH₄ reacts at a collision with a metal were 1.6 decades off, too high in 12, which passes (rev-vdW-DF2 was 1.0 decades off, too high in 10, and passes). The 43 full layers' densities were 27% off, which misses. On metals the outcome was right for 42 of 43 molecules that react on heating, and 18 of 27 that leave whole, which misses. Another 5 of its slowest cases hadn't ended. No rate was checked for a precursor of Mo, Ru or Hf, on a native oxide, or for any precursor on a layer. These are calculated steps on ideal slabs, and no forecast of whether or where a film grows, even where the methods agree. A rule that we built on such steps called 22 of 50 published cases of selective deposition rightly (44%), where always saying “no selectivity” gets 25."], "members": [{"member": "Si(100)-(2×1), with one H on each dimer atom", "note": "Our H-terminated Si(100) is taken to keep all its H, but a dimer's loss of H₂ costs only 2.2 eV on average in r²SCAN+rVV10. So a hot face has some bare dimers, whose reactions are left out, and can outweigh those that are given.", "r²SCAN+rVV10": -0.38, "rev-vdW-DF2": -0.38, "optB88-vdW": -0.53, "HSE06-D3(BJ)": -0.65}, {"member": "amorphous SiO₂ with 4.1 OH per nm²", "r²SCAN+rVV10": -0.75, "rev-vdW-DF2": -0.59, "optB88-vdW": -0.76, "HSE06-D3(BJ)": -0.87, "ωB97M-V": -0.75}, {"member": "amorphous Si₃N₄ with 4.3 NH₂ and 4.3 NH per nm²", "note": "One of the face's protons moved to, or well towards, another atom under the bound molecule. The binding includes that, and no barrier to it was searched for.", "r²SCAN+rVV10": -1.78, "rev-vdW-DF2": -1.56, "optB88-vdW": -1.75, "HSE06-D3(BJ)": -2.26, "ωB97M-V": -1.95}, {"member": "bare Cu(111)", "r²SCAN+rVV10": -1.97, "rev-vdW-DF2": -1.31, "optB88-vdW": -1.33}, {"member": "bare Ru(0001)", "note": "The bound molecule has a bond far longer than in the gas (Ti–Br, by 23%), so it's only loosely called whole.", "r²SCAN+rVV10": -4.45, "rev-vdW-DF2": -3.8, "optB88-vdW": -3.64}, {"member": "bare TiN(100)", "r²SCAN+rVV10": -4.35, "rev-vdW-DF2": -3.79, "optB88-vdW": -3.95}, {"member": "methylated amorphous SiO₂ (a model of SiOCH), with 2.8 Si–CH₃ and 1.4 OH per nm²", "r²SCAN+rVV10": -0.57, "rev-vdW-DF2": -0.42, "optB88-vdW": -0.64, "HSE06-D3(BJ)": -0.76, "ωB97M-V": -0.63}], "agreement": {"margin": 0.03, "all methods": {"on_each_member's_sign": {"agree": 7, "disagree": 0}, "on_each_pair's_order": {"agree": 19, "disagree": 2}}, "rev-vdW-DF2 against r²SCAN+rVV10": {"on_each_member's_sign": {"agree": 7, "disagree": 0}, "on_each_pair's_order": {"agree": 19, "disagree": 1, "too_close_to_tell": 1}, "mean_difference": 0.343, "mean_absolute_difference_as_percent_of_the_mean_size": 16.8, "mean_absolute_difference_in_changes_between_members_as_percent_of_their_mean_size": 16.1}, "optB88-vdW against r²SCAN+rVV10": {"on_each_member's_sign": {"agree": 7, "disagree": 0}, "on_each_pair's_order": {"agree": 19, "disagree": 2}, "mean_difference": 0.236, "mean_absolute_difference_as_percent_of_the_mean_size": 14.8, "mean_absolute_difference_in_changes_between_members_as_percent_of_their_mean_size": 22.4}, "HSE06-D3(BJ) against r²SCAN+rVV10": {"on_each_member's_sign": {"agree": 4, "disagree": 0}, "on_each_pair's_order": {"agree": 6, "disagree": 0}, "mean_difference": -0.265, "mean_absolute_difference_as_percent_of_the_mean_size": 30.5, "mean_absolute_difference_in_changes_between_members_as_percent_of_their_mean_size": 26.5}, "ωB97M-V against r²SCAN+rVV10": {"on_each_member's_sign": {"agree": 3, "disagree": 0}, "on_each_pair's_order": {"agree": 3, "disagree": 0}, "mean_difference": -0.0767, "mean_absolute_difference_as_percent_of_the_mean_size": 7.4, "mean_absolute_difference_in_changes_between_members_as_percent_of_their_mean_size": 14.0}}}, {"quantity": "the energy of the fastest reaction's top, from the reactants, in eV", "methods_and_checks": ["Plane-wave PAW DFT on slabs in the DFT code. Learned potentials proposed the structures, r²SCAN+rVV10 converged them, and any other method is a single point on those. Energies have no zero-point terms. The fastest of the searched reactions is taken for each member, by transition-state theory at 250 °C and 10 Pa, so its sort can change along the series. No rate can exceed the gas's collisions with a site. A star marks what is bound to the surface, and an amorphous face is one small patch, whose sites may not be typical. A product can fall back until its by-product leaves, or until a further step uses it up, which is assumed to take a second. An H atom that splits off an arriving molecule on a metal is assumed not to return. This method's transition states missed our check against measurements: r²SCAN+rVV10 put 18 of 19, mostly of small molecules on silicon and metals, lower against the gas than experiments do, and was off by 0.38 eV on average (76% of their mean size, or 3.7 decades in a rate at 250 °C), and rev-vdW-DF2 by 0.30 eV (59%). A second check judged r²SCAN+rVV10's mean errors by pass marks that we fixed beforehand. Its measurements are mostly of small molecules, and its desorptions mostly of weakly bound ones, near 200 K. The 55 free-energy barriers to desorption from metals were 22% off, mostly too high, which passes, but is no better than guessing one value for all (rev-vdW-DF2 was 30% off, mostly too low, and misses). Without Au and Ag r²SCAN+rVV10's error is 32%, which would miss. The 31 on bare oxides and graphite were 18% off, which passes (rev-vdW-DF2 was 29% off, and misses). The 20 prefactors of desorption were 1.5 decades off, mostly too high, which only just passes, but is no better than guessing one value for all. The 16 free-energy barriers to a first reaction on metals were 26% off, mostly too low, which misses (rev-vdW-DF2 was 26% off, mostly too low, and misses). The 14 free-energy barriers to a layer's decomposition on metals were 51% off, mostly too high, which misses, and is no better than guessing one value for all (rev-vdW-DF2 was 50% off, and misses). The worst was four times too high, in a perfect layer that left its fragments no free site, and 3 more layers gave no value. The 10 chances that a precursor reacts at a collision were 4.2 decades off, too high in 8, which misses, and is no better than guessing one value for all (rev-vdW-DF2 was 4.0 decades off, too high in 8, and misses). About half of those references are our estimates from the dose that saturates a face, whereas the calculation is for its best site. The 12 chances that H₂ or CH₄ reacts at a collision with a metal were 1.6 decades off, too high in 12, which passes (rev-vdW-DF2 was 1.0 decades off, too high in 10, and passes). The 43 full layers' densities were 27% off, which misses. On metals the outcome was right for 42 of 43 molecules that react on heating, and 18 of 27 that leave whole, which misses. Another 5 of its slowest cases hadn't ended. No rate was checked for a precursor of Mo, Ru or Hf, on a native oxide, or for any precursor on a layer. These are calculated steps on ideal slabs, and no forecast of whether or where a film grows, even where the methods agree. A rule that we built on such steps called 22 of 50 published cases of selective deposition rightly (44%), where always saying “no selectivity” gets 25."], "members": [{"member": "Si(100)-(2×1), with one H on each dimer atom", "note": "Si–H* + TiBr₄ → Si–Br* + TiHBr₃. In r²SCAN+rVV10 its products lie 0.33 eV above that top, which can matter more to its rate. Our H-terminated Si(100) is taken to keep all its H, but a dimer's loss of H₂ costs only 2.2 eV on average in r²SCAN+rVV10. So a hot face has some bare dimers, whose reactions are left out, and can outweigh those that are given.", "r²SCAN+rVV10": 0.67, "rev-vdW-DF2": 0.65, "optB88-vdW": 0.54, "HSE06-D3(BJ)": 0.29}, {"member": "amorphous SiO₂ with 4.1 OH per nm²", "note": "O–H* + TiBr₄ → O–TiBr₃* + HBr. One of its bonds parts where no saddle was located, so its saddle is that of another stage. In r²SCAN+rVV10 its products lie 0.23 eV above that top, which can matter more to its rate.", "r²SCAN+rVV10": -0.23, "rev-vdW-DF2": -0.1, "optB88-vdW": -0.24, "HSE06-D3(BJ)": -0.33, "ωB97M-V": -0.17}, {"member": "amorphous Si₃N₄ with 4.3 NH₂ and 4.3 NH per nm²", "note": "N–H* + TiBr₄ → N–TiBr₃* + HBr. Its saddle is very loose, or another motion's. The bound molecule, or a like form of it, lies on its path, past a saddle at -0.49 eV in r²SCAN+rVV10. That saddle counts in the rate from the gas and in desorption, though another way in might be lower. The top that is given is the highest after it, and its vibrations are estimated. At its path's end the HBr has given its proton to another atom, so its desorption energy includes its forming again. In r²SCAN+rVV10 its products lie 0.64 eV above that top, which can matter more to its rate. One of the face's protons moved to, or well towards, another atom under the bound molecule. The binding includes that, and no barrier to it was searched for.", "r²SCAN+rVV10": -0.96, "rev-vdW-DF2": -0.83, "optB88-vdW": -0.99, "HSE06-D3(BJ)": -1.4, "ωB97M-V": -1.04}, {"member": "bare Cu(111)", "note": "TiBr₄ → TiBr₃* + Br*.", "r²SCAN+rVV10": -1.84, "rev-vdW-DF2": -1.18, "optB88-vdW": -1.21}, {"member": "bare Ru(0001)", "note": "TiBr₄ → TiBr₃* + Br*. One of its bonds parts where no saddle was located, so its saddle is that of another stage. The bound molecule has a bond far longer than in the gas (Ti–Br, by 23%), so it's only loosely called whole.", "r²SCAN+rVV10": -4.34, "rev-vdW-DF2": -3.74, "optB88-vdW": -3.59}, {"member": "bare TiN(100)", "note": "TiBr₄ → TiBr₃* + Br*.", "r²SCAN+rVV10": -3.37, "rev-vdW-DF2": -2.8, "optB88-vdW": -2.99}, {"member": "methylated amorphous SiO₂ (a model of SiOCH), with 2.8 Si–CH₃ and 1.4 OH per nm²", "note": "O–H* + TiBr₄ → O–TiBr₃* + HBr.", "r²SCAN+rVV10": -0.03, "rev-vdW-DF2": 0.04, "optB88-vdW": -0.16, "HSE06-D3(BJ)": -0.2, "ωB97M-V": 0.05}], "agreement": {"margin": 0.03, "all methods": {"on_each_member's_sign": {"agree": 6, "disagree": 1}, "on_each_pair's_order": {"agree": 21, "disagree": 0}}, "rev-vdW-DF2 against r²SCAN+rVV10": {"on_each_member's_sign": {"agree": 6, "disagree": 0, "too_close_to_tell": 1}, "on_each_pair's_order": {"agree": 21, "disagree": 0}, "mean_difference": 0.306, "mean_absolute_difference_as_percent_of_the_mean_size": 19.1, "mean_absolute_difference_in_changes_between_members_as_percent_of_their_mean_size": 15.2}, "optB88-vdW against r²SCAN+rVV10": {"on_each_member's_sign": {"agree": 6, "disagree": 0, "too_close_to_tell": 1}, "on_each_pair's_order": {"agree": 21, "disagree": 0}, "mean_difference": 0.209, "mean_absolute_difference_as_percent_of_the_mean_size": 18.0, "mean_absolute_difference_in_changes_between_members_as_percent_of_their_mean_size": 19.6}, "HSE06-D3(BJ) against r²SCAN+rVV10": {"on_each_member's_sign": {"agree": 3, "disagree": 0, "too_close_to_tell": 1}, "on_each_pair's_order": {"agree": 6, "disagree": 0}, "mean_difference": -0.273, "mean_absolute_difference_as_percent_of_the_mean_size": 57.7, "mean_absolute_difference_in_changes_between_members_as_percent_of_their_mean_size": 24.2}, "ωB97M-V against r²SCAN+rVV10": {"on_each_member's_sign": {"agree": 2, "disagree": 0, "too_close_to_tell": 1}, "on_each_pair's_order": {"agree": 3, "disagree": 0}, "mean_difference": 0.02, "mean_absolute_difference_as_percent_of_the_mean_size": 18.0, "mean_absolute_difference_in_changes_between_members_as_percent_of_their_mean_size": 17.2}}}, {"quantity": "the fastest reaction's barrier from the bound molecule, in eV", "methods_and_checks": ["Plane-wave PAW DFT on slabs in the DFT code. Learned potentials proposed the structures, r²SCAN+rVV10 converged them, and any other method is a single point on those. Energies have no zero-point terms. The fastest of the searched reactions is taken for each member, by transition-state theory at 250 °C and 10 Pa, so its sort can change along the series. No rate can exceed the gas's collisions with a site. A star marks what is bound to the surface, and an amorphous face is one small patch, whose sites may not be typical. A product can fall back until its by-product leaves, or until a further step uses it up, which is assumed to take a second. An H atom that splits off an arriving molecule on a metal is assumed not to return. This method's transition states missed our check against measurements: r²SCAN+rVV10 put 18 of 19, mostly of small molecules on silicon and metals, lower against the gas than experiments do, and was off by 0.38 eV on average (76% of their mean size, or 3.7 decades in a rate at 250 °C), and rev-vdW-DF2 by 0.30 eV (59%). A second check judged r²SCAN+rVV10's mean errors by pass marks that we fixed beforehand. Its measurements are mostly of small molecules, and its desorptions mostly of weakly bound ones, near 200 K. The 55 free-energy barriers to desorption from metals were 22% off, mostly too high, which passes, but is no better than guessing one value for all (rev-vdW-DF2 was 30% off, mostly too low, and misses). Without Au and Ag r²SCAN+rVV10's error is 32%, which would miss. The 31 on bare oxides and graphite were 18% off, which passes (rev-vdW-DF2 was 29% off, and misses). The 20 prefactors of desorption were 1.5 decades off, mostly too high, which only just passes, but is no better than guessing one value for all. The 16 free-energy barriers to a first reaction on metals were 26% off, mostly too low, which misses (rev-vdW-DF2 was 26% off, mostly too low, and misses). The 14 free-energy barriers to a layer's decomposition on metals were 51% off, mostly too high, which misses, and is no better than guessing one value for all (rev-vdW-DF2 was 50% off, and misses). The worst was four times too high, in a perfect layer that left its fragments no free site, and 3 more layers gave no value. The 10 chances that a precursor reacts at a collision were 4.2 decades off, too high in 8, which misses, and is no better than guessing one value for all (rev-vdW-DF2 was 4.0 decades off, too high in 8, and misses). About half of those references are our estimates from the dose that saturates a face, whereas the calculation is for its best site. The 12 chances that H₂ or CH₄ reacts at a collision with a metal were 1.6 decades off, too high in 12, which passes (rev-vdW-DF2 was 1.0 decades off, too high in 10, and passes). The 43 full layers' densities were 27% off, which misses. On metals the outcome was right for 42 of 43 molecules that react on heating, and 18 of 27 that leave whole, which misses. Another 5 of its slowest cases hadn't ended. No rate was checked for a precursor of Mo, Ru or Hf, on a native oxide, or for any precursor on a layer. These are calculated steps on ideal slabs, and no forecast of whether or where a film grows, even where the methods agree. A rule that we built on such steps called 22 of 50 published cases of selective deposition rightly (44%), where always saying “no selectivity” gets 25."], "members": [{"member": "Si(100)-(2×1), with one H on each dimer atom", "note": "Si–H* + TiBr₄ → Si–Br* + TiHBr₃. In r²SCAN+rVV10 its products lie 0.33 eV above that top, which can matter more to its rate. Our H-terminated Si(100) is taken to keep all its H, but a dimer's loss of H₂ costs only 2.2 eV on average in r²SCAN+rVV10. So a hot face has some bare dimers, whose reactions are left out, and can outweigh those that are given.", "r²SCAN+rVV10": 1.06, "rev-vdW-DF2": 1.03, "optB88-vdW": 1.07, "HSE06-D3(BJ)": 0.94}, {"member": "amorphous SiO₂ with 4.1 OH per nm²", "note": "O–H* + TiBr₄ → O–TiBr₃* + HBr. One of its bonds parts where no saddle was located, so its saddle is that of another stage. In r²SCAN+rVV10 its products lie 0.23 eV above that top, which can matter more to its rate.", "r²SCAN+rVV10": 0.52, "rev-vdW-DF2": 0.49, "optB88-vdW": 0.52, "HSE06-D3(BJ)": 0.54, "ωB97M-V": 0.58}, {"member": "amorphous Si₃N₄ with 4.3 NH₂ and 4.3 NH per nm²", "note": "N–H* + TiBr₄ → N–TiBr₃* + HBr. Its saddle is very loose, or another motion's. The bound molecule, or a like form of it, lies on its path, past a saddle at -0.49 eV in r²SCAN+rVV10. That saddle counts in the rate from the gas and in desorption, though another way in might be lower. The top that is given is the highest after it, and its vibrations are estimated. At its path's end the HBr has given its proton to another atom, so its desorption energy includes its forming again. In r²SCAN+rVV10 its products lie 0.64 eV above that top, which can matter more to its rate. One of the face's protons moved to, or well towards, another atom under the bound molecule. The binding includes that, and no barrier to it was searched for.", "r²SCAN+rVV10": 0.82, "rev-vdW-DF2": 0.73, "optB88-vdW": 0.76, "HSE06-D3(BJ)": 0.86, "ωB97M-V": 0.91}, {"member": "bare Cu(111)", "note": "TiBr₄ → TiBr₃* + Br*.", "r²SCAN+rVV10": 0.13, "rev-vdW-DF2": 0.13, "optB88-vdW": 0.13}, {"member": "bare Ru(0001)", "note": "TiBr₄ → TiBr₃* + Br*. One of its bonds parts where no saddle was located, so its saddle is that of another stage. The bound molecule has a bond far longer than in the gas (Ti–Br, by 23%), so it's only loosely called whole.", "r²SCAN+rVV10": 0.11, "rev-vdW-DF2": 0.07, "optB88-vdW": 0.05}, {"member": "bare TiN(100)", "note": "TiBr₄ → TiBr₃* + Br*.", "r²SCAN+rVV10": 0.98, "rev-vdW-DF2": 0.99, "optB88-vdW": 0.96}, {"member": "methylated amorphous SiO₂ (a model of SiOCH), with 2.8 Si–CH₃ and 1.4 OH per nm²", "note": "O–H* + TiBr₄ → O–TiBr₃* + HBr.", "r²SCAN+rVV10": 0.54, "rev-vdW-DF2": 0.45, "optB88-vdW": 0.49, "HSE06-D3(BJ)": 0.56, "ωB97M-V": 0.67}], "agreement": {"margin": 0.03, "all methods": {"on_each_member's_sign": {"agree": 7, "disagree": 0}, "on_each_pair's_order": {"agree": 19, "disagree": 1, "too_close_to_tell": 1}}, "rev-vdW-DF2 against r²SCAN+rVV10": {"on_each_member's_sign": {"agree": 7, "disagree": 0}, "on_each_pair's_order": {"agree": 19, "disagree": 0, "too_close_to_tell": 2}, "mean_difference": -0.0386, "mean_absolute_difference_as_percent_of_the_mean_size": 7.0, "mean_absolute_difference_in_changes_between_members_as_percent_of_their_mean_size": 10.1}, "optB88-vdW against r²SCAN+rVV10": {"on_each_member's_sign": {"agree": 7, "disagree": 0}, "on_each_pair's_order": {"agree": 19, "disagree": 0, "too_close_to_tell": 2}, "mean_difference": -0.0257, "mean_absolute_difference_as_percent_of_the_mean_size": 4.8, "mean_absolute_difference_in_changes_between_members_as_percent_of_their_mean_size": 7.8}, "HSE06-D3(BJ) against r²SCAN+rVV10": {"on_each_member's_sign": {"agree": 4, "disagree": 0}, "on_each_pair's_order": {"agree": 5, "disagree": 0, "too_close_to_tell": 1}, "mean_difference": -0.01, "mean_absolute_difference_as_percent_of_the_mean_size": 6.8, "mean_absolute_difference_in_changes_between_members_as_percent_of_their_mean_size": 25.3}, "ωB97M-V against r²SCAN+rVV10": {"on_each_member's_sign": {"agree": 3, "disagree": 0}, "on_each_pair's_order": {"agree": 2, "disagree": 0, "too_close_to_tell": 1}, "mean_difference": 0.0933, "mean_absolute_difference_as_percent_of_the_mean_size": 14.9, "mean_absolute_difference_in_changes_between_members_as_percent_of_their_mean_size": 23.3}}}, {"quantity": "the fastest reaction's effective free-energy barrier G at 250 °C and 10 Pa, in eV, such that its rate for a site is (kT/h) exp(−G/kT)", "methods_and_checks": ["Plane-wave PAW DFT on slabs in the DFT code. Learned potentials proposed the structures, r²SCAN+rVV10 converged them, and any other method is a single point on those. Energies have no zero-point terms. The fastest of the searched reactions is taken for each member, by transition-state theory at 250 °C and 10 Pa, so its sort can change along the series. No rate can exceed the gas's collisions with a site. A star marks what is bound to the surface, and an amorphous face is one small patch, whose sites may not be typical. A product can fall back until its by-product leaves, or until a further step uses it up, which is assumed to take a second. An H atom that splits off an arriving molecule on a metal is assumed not to return. This method's transition states missed our check against measurements: r²SCAN+rVV10 put 18 of 19, mostly of small molecules on silicon and metals, lower against the gas than experiments do, and was off by 0.38 eV on average (76% of their mean size, or 3.7 decades in a rate at 250 °C), and rev-vdW-DF2 by 0.30 eV (59%). A second check judged r²SCAN+rVV10's mean errors by pass marks that we fixed beforehand. Its measurements are mostly of small molecules, and its desorptions mostly of weakly bound ones, near 200 K. The 55 free-energy barriers to desorption from metals were 22% off, mostly too high, which passes, but is no better than guessing one value for all (rev-vdW-DF2 was 30% off, mostly too low, and misses). Without Au and Ag r²SCAN+rVV10's error is 32%, which would miss. The 31 on bare oxides and graphite were 18% off, which passes (rev-vdW-DF2 was 29% off, and misses). The 20 prefactors of desorption were 1.5 decades off, mostly too high, which only just passes, but is no better than guessing one value for all. The 16 free-energy barriers to a first reaction on metals were 26% off, mostly too low, which misses (rev-vdW-DF2 was 26% off, mostly too low, and misses). The 14 free-energy barriers to a layer's decomposition on metals were 51% off, mostly too high, which misses, and is no better than guessing one value for all (rev-vdW-DF2 was 50% off, and misses). The worst was four times too high, in a perfect layer that left its fragments no free site, and 3 more layers gave no value. The 10 chances that a precursor reacts at a collision were 4.2 decades off, too high in 8, which misses, and is no better than guessing one value for all (rev-vdW-DF2 was 4.0 decades off, too high in 8, and misses). About half of those references are our estimates from the dose that saturates a face, whereas the calculation is for its best site. The 12 chances that H₂ or CH₄ reacts at a collision with a metal were 1.6 decades off, too high in 12, which passes (rev-vdW-DF2 was 1.0 decades off, too high in 10, and passes). The 43 full layers' densities were 27% off, which misses. On metals the outcome was right for 42 of 43 molecules that react on heating, and 18 of 27 that leave whole, which misses. Another 5 of its slowest cases hadn't ended. No rate was checked for a precursor of Mo, Ru or Hf, on a native oxide, or for any precursor on a layer. These are calculated steps on ideal slabs, and no forecast of whether or where a film grows, even where the methods agree. A rule that we built on such steps called 22 of 50 published cases of selective deposition rightly (44%), where always saying “no selectivity” gets 25."], "members": [{"member": "Si(100)-(2×1), with one H on each dimer atom", "note": "Si–H* + TiBr₄ → Si–Br* + TiHBr₃. In r²SCAN+rVV10 its products lie 0.33 eV above that top, which can matter more to its rate. In r²SCAN+rVV10 that rate is 10^-7.7 s⁻¹. Our H-terminated Si(100) is taken to keep all its H, but a dimer's loss of H₂ costs only 2.2 eV on average in r²SCAN+rVV10. So a hot face has some bare dimers, whose reactions are left out, and can outweigh those that are given.", "r²SCAN+rVV10": 2.16, "rev-vdW-DF2": 2.14, "optB88-vdW": 2.03, "HSE06-D3(BJ)": 1.77}, {"member": "amorphous SiO₂ with 4.1 OH per nm²", "note": "O–H* + TiBr₄ → O–TiBr₃* + HBr. One of its bonds parts where no saddle was located, so its saddle is that of another stage. In r²SCAN+rVV10 its products lie 0.23 eV above that top, which can matter more to its rate. In r²SCAN+rVV10 that rate is 10^1.4 s⁻¹.", "r²SCAN+rVV10": 1.21, "rev-vdW-DF2": 1.35, "optB88-vdW": 1.21, "HSE06-D3(BJ)": 1.11, "ωB97M-V": 1.27}, {"member": "amorphous Si₃N₄ with 4.3 NH₂ and 4.3 NH per nm²", "note": "N–H* + TiBr₄ → N–TiBr₃* + HBr. Its saddle is very loose, or another motion's. The bound molecule, or a like form of it, lies on its path, past a saddle at -0.49 eV in r²SCAN+rVV10. That saddle counts in the rate from the gas and in desorption, though another way in might be lower. The top that is given is the highest after it, and its vibrations are estimated. At its path's end the HBr has given its proton to another atom, so its desorption energy includes its forming again. In r²SCAN+rVV10 its products lie 0.64 eV above that top, which can matter more to its rate. In r²SCAN+rVV10 that rate is 10^3.7 s⁻¹. One of the face's protons moved to, or well towards, another atom under the bound molecule. The binding includes that, and no barrier to it was searched for.", "r²SCAN+rVV10": 0.97, "rev-vdW-DF2": 1.0, "optB88-vdW": 0.94, "HSE06-D3(BJ)": 1.02, "ωB97M-V": 0.99}, {"member": "bare Cu(111)", "note": "TiBr₄ → TiBr₃* + Br*. No value is given, since a reaction is crossed far faster than any lasts, so that the rate would rest on what happens next. Even unreacted, the molecule stays bound for over a second."}, {"member": "bare Ru(0001)", "note": "TiBr₄ → TiBr₃* + Br*. One of its bonds parts where no saddle was located, so its saddle is that of another stage. No value is given, since a reaction is crossed far faster than any lasts, so that the rate would rest on what happens next. Even unreacted, the molecule stays bound for over a second. The bound molecule has a bond far longer than in the gas (Ti–Br, by 23%), so it's only loosely called whole."}, {"member": "bare TiN(100)", "note": "TiBr₄ → TiBr₃* + Br*. No value is given, since a reaction is crossed far faster than any lasts, so that the rate would rest on what happens next. Even unreacted, the molecule stays bound for over a second."}, {"member": "methylated amorphous SiO₂ (a model of SiOCH), with 2.8 Si–CH₃ and 1.4 OH per nm²", "note": "O–H* + TiBr₄ → O–TiBr₃* + HBr. In r²SCAN+rVV10 that rate is 10^0.1 s⁻¹.", "r²SCAN+rVV10": 1.34, "rev-vdW-DF2": 1.41, "optB88-vdW": 1.21, "HSE06-D3(BJ)": 1.17, "ωB97M-V": 1.42}], "agreement": {"margin": 0.05, "all methods": {"on_each_member's_sign": {"agree": 4, "disagree": 0}, "on_each_pair's_order": {"agree": 5, "disagree": 0, "too_close_to_tell": 1}}, "rev-vdW-DF2 against r²SCAN+rVV10": {"on_each_member's_sign": {"agree": 4, "disagree": 0}, "on_each_pair's_order": {"agree": 6, "disagree": 0}, "mean_difference": 0.055, "mean_absolute_difference_as_percent_of_the_mean_size": 4.6, "mean_absolute_difference_in_changes_between_members_as_percent_of_their_mean_size": 14.1}, "optB88-vdW against r²SCAN+rVV10": {"on_each_member's_sign": {"agree": 4, "disagree": 0}, "on_each_pair's_order": {"agree": 5, "disagree": 0, "too_close_to_tell": 1}, "mean_difference": -0.0725, "mean_absolute_difference_as_percent_of_the_mean_size": 5.1, "mean_absolute_difference_in_changes_between_members_as_percent_of_their_mean_size": 13.2}, "HSE06-D3(BJ) against r²SCAN+rVV10": {"on_each_member's_sign": {"agree": 4, "disagree": 0}, "on_each_pair's_order": {"agree": 6, "disagree": 0}, "mean_difference": -0.153, "mean_absolute_difference_as_percent_of_the_mean_size": 12.5, "mean_absolute_difference_in_changes_between_members_as_percent_of_their_mean_size": 37.6}, "ωB97M-V against r²SCAN+rVV10": {"on_each_member's_sign": {"agree": 3, "disagree": 0}, "on_each_pair's_order": {"agree": 3, "disagree": 0}, "mean_difference": 0.0533, "mean_absolute_difference_as_percent_of_the_mean_size": 4.5, "mean_absolute_difference_in_changes_between_members_as_percent_of_their_mean_size": 16.2}}}]}